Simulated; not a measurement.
{"formula": "NpTiCl6", "space_group": "C2/m", "property": "magnetic ground state among collinear orders", "method": {"name": "r²SCAN+U+rVV10 (U = 1.4 eV on Ti)", "program": "dft", "known_error": "On oxides and halides with a U in our tests, it told rightly whether a magnet has a net moment or is an antiferromagnet in 158 of 184, missed measured ordered moments by 0.3 μB on average, and gave an order to 10 of 11 that really have none."}, "notes": ["The moments are spins alone, and a site's is that within a sphere whose radius is about 0.4 of its atom's shortest bond.", "The values with spin–orbit coupling rest on a further run, with no atom moved and the spins started along c. All the others leave it out. A small change in an actinide's spin doesn't show that the coupling matters little.", "A partly filled 5f shell has several states in r²SCAN, and a calculation can end in one that is up to 0.1 eV per atom above the lowest, with another gap and another ranking of the magnetic orders.", "The moments on neptunium are the spins alone, without the orbital moment, which opposes the spin and is usually as large or larger. The real moments on neptunium, and their order, may be quite different, or they may vanish.", "r²SCAN puts the filled 5f levels of neptunium too high and the empty ones too low, so the real gap may be much wider than r²SCAN's, as it was by 1.5 to 2 eV in our tests of three dioxides.", "With spin–orbit coupling a gap in r²SCAN+U+rVV10 is usually too narrow, so it needn't be nearer the real one than the gap without."], "caution": "Some of these results are doubtful; see the notes after them.", "structure": {"cell": {"a": 6.489, "b": 10.723, "c": 6.36, "beta": 106.51}, "sites": [["Np", "2a", 0, 0, 0], ["Ti", "2d", 0, 0.5, 0.5], ["Cl", "4i", 0.2496, 0, 0.7251], ["Cl", "8j", 0.2119, 0.3389, 0.7344]], "relaxed_in": "r²SCAN+U+rVV10 (U = 1.4 eV on Ti)", "starting_structure": "a calculated one from the Alexandria database"}, "values": {"magnetic_order": "ferromagnetic", "kind_of_order_is_decided_in_this_method": false, "net_moment_μB_per_formula_unit": 5.0, "magnetisation_T": 0.27, "site_moments_μB": {"Np": 3.62, "Ti": 0.89}, "with_spin_orbit": {"sizes_of_spin_moments_μB": {"Np": 3.47, "Ti": 0.9}, "net_spin_moment_μB_per_formula_unit": 4.88}, "without_it_on_the_same_k_points": {"sizes_of_spin_moments_μB": {"Np": 3.62, "Ti": 0.89}, "net_spin_moment_μB_per_formula_unit": 5.0}, "list_of_orders": [{"order": "parallel spins", "energy_meV_per_magnetic_atom": 0}, {"order": "spins opposed in none of the Np–Ti pairs at 3.84 Å, none at 5.15 Å, all at 6.23 Å and all of the Np–Np pairs at 6.27 Å", "energy_meV_per_magnetic_atom": 0.4}, {"order": "spins opposed in none of the Np–Ti pairs at 3.84 Å, half at 5.15 Å, 1/4 at 6.23 Å and 1/4 of the Np–Np pairs at 6.27 Å", "energy_meV_per_magnetic_atom": 3.7}, {"order": "spins opposed in none of the Np–Ti pairs at 3.84 Å, all at 5.15 Å, half at 6.23 Å and half of the Np–Np pairs at 6.27 Å", "energy_meV_per_magnetic_atom": 7.8}, {"order": "Np opposed to Ti (spins opposed in all of the Np–Ti pairs at 3.84 Å, all at 5.15 Å, all at 6.23 Å and none of the Np–Np pairs at 6.27 Å)", "energy_meV_per_magnetic_atom": 20}]}, "ground_state": {"method": "r²SCAN+U+rVV10", "program": "dft", "energy_above_hull_meV_per_atom": 93}, "notes_on_the_results": {"notes": ["By their coarse meshes of k-points, the list's energies can be several meV off.", "The magnetic order is undecided, since the lowest states are too close to rank with confidence. One of them has opposed spins and no net moment, and the values are for another. The pairs that Cl bridges at over 140° are Np–Cl–Ti at 5.15 Å (176°).", "This is the lowest state found from 15 collinear starts. The list's distances and energies, per Np or Ti atom, are from rougher runs with fewer k-points, on the structure relaxed from parallel spins. With the full k-points, and relaxed only where that promised a gain, the best other state lies 0.3 meV per Np or Ti atom higher. The gap depends on the order: in r²SCAN+U+rVV10 and on the same k-points, another state, with opposed spins and no net moment, has a gap that is 0.08 eV wider. The list leaves out further states, from +9.6 up.", "The electrons with a U may settle in several states, and this is the lowest that a search found in this cell."]}}